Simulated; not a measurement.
{"material": "amorphous Ca₀.₉B₀.₁O₁.₀₅ on GaN", "family": "amorphous insulators on GaN and silicon carbide", "design": {"channel": "GaN", "host": "Ca", "guest": "B", "share": 0.1, "nitrogen": 0}, "what": "one cell of amorphous Ca₀.₉B₀.₁O₁.₀₅", "formula": "Ca50B6O59", "method": "Quenched from the melt with the learned potential PET-MAD, which also gave the vibrations, and relaxed with its cell in r²SCAN (our DFT code). The gap with vibrations is from one snapshot, so its difference from the gap at rest is noisy. A gap is at Γ. It passes over one filled level for every 20 anions, and up to as many empty ones that are spread over fewer than ten atoms. Our DFT code is version 0.2.0, and VASP is version 6.6.1, in our patched build r10. PET-MAD gives forces in two ways, as the gradient of its energy and by a quicker direct prediction, which needn't agree with it. This cell was quenched with the gradient, and the glasses in the method's own check against measurements with the direct forces. The optical permittivity is from r²SCAN in VASP.", "check_against_measurements": {"summary": "Barriers for holes were compared with 18 photoemission values from three groups, mostly of simple oxides on GaN. A change of insulator within one group's values was 0.63 eV off, against 1.03 eV for predicting no change, but among the metal oxides alone it was hardly better than predicting no change. Barriers for electrons failed the same check (1.6 eV off, no better than no change), and oxynitrides, the interface's own dipole and the other properties are unchecked.", "properties": {"barrier for holes": {"bar": "missed, with an error in a change of 0.63 eV, where 0.5 was allowed and predicting no change gives 1.03", "least_change_taken_as_resolved": "0.65 eV"}}, "failed": {"barrier for electrons": "an error in a change of 1.63 eV, against a bar of 0.50 and 1.60 for predicting no change"}}, "known_limit": "Against 12 measured cases on GaN and SiC, ten of this method's conduction edges were within about 0.8 eV, as often high as low. MgO's was about 3 eV too low, and that of an oxide of Al and Ti 1.5 eV too high. So a change in the barrier for electrons between insulators was no better than predicting none.", "caveats": ["By our own rule, a cell is partly crystallised if its cations' strongest Bragg peak is over half a perfect crystal's. Glassy ones have 0.15 to 0.4 of it, and some lie between.", "The hybrid's gaps of these glasses can miss those of real films by about 2 eV either way. Silica's is 9.9 eV against a measured 8.9 (Afanas'ev and Stesmans, 2000), and MgO's barriers on GaN are 2.3 eV for holes and 0.1 for electrons, against a measured 1.2 and 2.8 (Supardan and colleagues, 2019)."], "quench_ps": 14.1, "partly_crystallised": false, "density_g_cm3": 2.834, "optical_permittivity_zz": 3.119, "gap_ev": {"r2scan": 3.567, "hse06": 4.509, "dielectric_dependent_pbe0": 5.851, "dielectric_dependent_pbe0_with_vibrations": 5.627}, "cations": {"B": {"anions_around": 3.0, "median_bond_angstrom": 1.385}, "Ca": {"anions_around": 5.18, "median_bond_angstrom": 2.34}}, "largest_force_left_ev_angstrom": 0.037, "structure_from_learned_potential": {"lattice_angstrom": [[12.141, 0.0, 0.0], [0.0, 12.141, 0.0], [0.0, 0.0, 12.141]], "sites_fractional": [["O", 0.0649, 0.3123, 0.9318], ["O", 0.0525, 0.326, 0.6437], ["O", 0.658, 0.0396, 0.8228], ["O", 0.2783, 0.6377, 0.3859], ["Ca", 0.1673, 0.7595, 0.2836], ["O", 0.7968, 0.3269, 0.7998], ["O", 0.0866, 0.1257, 0.1808], ["Ca", 0.3175, 0.0598, 0.4975], ["Ca", 0.9297, 0.4362, 0.7155], ["Ca", 0.4371, 0.9536, 0.0126], ["O", 0.3614, 0.6437, 0.6576], ["B", 0.5836, 0.1517, 0.5733], ["Ca", 0.0973, 0.2686, 0.3092], ["Ca", 0.6457, 0.8291, 0.4603], ["Ca", 0.2568, 0.0631, 0.8335], ["O", 0.7286, 0.9462, 0.3326], ["Ca", 0.5455, 0.6547, 0.6986], ["Ca", 0.9074, 0.6291, 0.4714], ["Ca", 0.3394, 0.7917, 0.7767], ["Ca", 0.0956, 0.0164, 0.3394], ["O", 0.986, 0.6717, 0.2984], ["O", 0.5155, 0.2855, 0.0844], ["O", 0.1675, 0.0229, 0.6427], ["Ca", 0.0686, 0.5194, 0.2473], ["Ca", 0.8951, 0.9259, 0.9945], ["Ca", 0.7834, 0.6197, 0.2075], ["O", 0.4204, 0.1196, 0.3506], ["O", 0.933, 0.5284, 0.0934], ["O", 0.0482, 0.4306, 0.4032], ["O", 0.9686, 0.9307, 0.4374], ["O", 0.0045, 0.783, 0.9119], ["B", 0.2227, 0.9248, 0.6413], ["O", 0.6998, 0.6037, 0.8122], ["Ca", 0.3397, 0.2838, 0.3912], ["Ca", 0.6543, 0.1306, 0.0663], ["O", 0.0957, 0.5168, 0.7844], ["Ca", 0.4378, 0.2988, 0.6657], ["Ca", 0.897, 0.2507, 0.9387], ["O", 0.9418, 0.1864, 0.3865], ["O", 0.4427, 0.5966, 0.1081], ["Ca", 0.1686, 0.2461, 0.0675], ["O", 0.6317, 0.5412, 0.0706], ["O", 0.9012, 0.0709, 0.6314], ["O", 0.4741, 0.1283, 0.5918], ["Ca", 0.6618, 0.5321, 0.4266], ["Ca", 0.1718, 0.9795, 0.0968], ["O", 0.5308, 0.0213, 0.1678], ["Ca", 0.6076, 0.0918, 0.3345], ["O", 0.2442, 0.9101, 0.3859], ["O", 0.4571, 0.6928, 0.8847], ["Ca", 0.6373, 0.7261, 0.945], ["Ca", 0.6834, 0.4454, 0.9183], ["Ca", 0.6765, 0.4213, 0.6733], ["Ca", 0.3864, 0.4278, 0.1412], ["O", 0.1974, 0.7766, 0.8946], ["Ca", 0.3992, 0.5316, 0.5027], ["O", 0.0514, 0.8759, 0.1881], ["Ca", 0.0519, 0.1656, 0.565], ["O", 0.2698, 0.3099, 0.2189], ["Ca", 0.7821, 0.7495, 0.7241], ["B", 0.9066, 0.4178, 0.1079], ["Ca", 0.416, 0.279, 0.9243], ["O", 0.7538, 0.6946, 0.3888], ["B", 0.6827, 0.9495, 0.8864], ["O", 0.336, 0.921, 0.6252], ["O", 0.3187, 0.3784, 0.5488], ["O", 0.8137, 0.3714, 0.0593], ["O", 0.4967, 0.4798, 0.3219], ["O", 0.7083, 0.1991, 0.2308], ["O", 0.1893, 0.1743, 0.435], ["O", 0.6251, 0.9272, 0.9835], ["Ca", 0.4004, 0.9292, 0.2873], ["O", 0.5919, 0.7096, 0.1565], ["Ca", 0.1694, 0.3379, 0.787], ["Ca", 0.763, 0.1513, 0.7124], ["Ca", 0.1115, 0.4944, 0.9732], ["Ca", 0.5216, 0.9696, 0.6987], ["O", 0.3149, 0.2282, 0.7818], ["O", 0.5631, 0.5208, 0.578], ["B", 0.5543, 0.6123, 0.1116], ["Ca", 0.8913, 0.837, 0.3004], ["O", 0.1049, 0.9519, 0.9244], ["Ca", 0.4022, 0.1655, 0.1719], ["O", 0.1631, 0.6205, 0.1144], ["Ca", 0.8334, 0.0536, 0.4576], ["O", 0.4773, 0.8016, 0.3953], ["O", 0.7639, 0.8735, 0.8611], ["O", 0.8363, 0.0991, 0.0293], ["Ca", 0.6644, 0.8787, 0.172], ["Ca", 0.4381, 0.6564, 0.2886], ["O", 0.8239, 0.7936, 0.1191], ["Ca", 0.1492, 0.4458, 0.5473], ["O", 0.6262, 0.2504, 0.6107], ["O", 0.7743, 0.46, 0.3022], ["Ca", 0.0791, 0.6919, 0.7519], ["O", 0.3055, 0.1135, 0.02], ["O", 0.4008, 0.9538, 0.8376], ["Ca", 0.3185, 0.7742, 0.5044], ["O", 0.9817, 0.3521, 0.1654], ["Ca", 0.3077, 0.7047, 0.0348], ["Ca", 0.9969, 0.9075, 0.6115], ["Ca", 0.8772, 0.3626, 0.4191], ["O", 0.9392, 0.7245, 0.6347], ["Ca", 0.9974, 0.7151, 0.0963], ["Ca", 0.387, 0.5281, 0.8346], ["B", 0.1038, 0.8399, 0.911], ["O", 0.1699, 0.826, 0.6555], ["O", 0.6214, 0.8128, 0.6476], ["O", 0.2931, 0.4229, 0.9615], ["Ca", 0.6545, 0.3719, 0.1969], ["O", 0.6526, 0.0725, 0.5316], ["O", 0.3208, 0.8574, 0.1344], ["O", 0.8231, 0.4752, 0.561], ["O", 0.5195, 0.3993, 0.815], ["Ca", 0.8908, 0.1738, 0.196]]}, "structure_after_r2scan": {"lattice_angstrom": [[11.973, 0.152, -0.065], [0.152, 12.143, -0.09], [-0.065, -0.09, 12.145]], "sites_fractional": [["O", 0.048, 0.3206, 0.9311], ["O", 0.0393, 0.3258, 0.649], ["O", 0.6651, 0.0351, 0.8166], ["O", 0.2717, 0.6359, 0.3669], ["Ca", 0.1739, 0.7779, 0.2638], ["O", 0.7856, 0.3263, 0.8037], ["O", 0.0863, 0.1367, 0.1845], ["Ca", 0.316, 0.0583, 0.4965], ["Ca", 0.9192, 0.4387, 0.73], ["Ca", 0.4601, 0.9151, 0.0143], ["O", 0.346, 0.6411, 0.6428], ["B", 0.5812, 0.145, 0.5715], ["Ca", 0.0965, 0.2805, 0.3154], ["Ca", 0.6445, 0.827, 0.462], ["Ca", 0.2616, 0.0559, 0.84], ["O", 0.7266, 0.9414, 0.3336], ["Ca", 0.5392, 0.6468, 0.7169], ["Ca", 0.9203, 0.6213, 0.4694], ["Ca", 0.3352, 0.7878, 0.769], ["Ca", 0.0894, 0.0282, 0.3377], ["O", 0.9912, 0.6693, 0.2903], ["O", 0.513, 0.2889, 0.085], ["O", 0.1652, 0.0238, 0.6428], ["Ca", 0.1224, 0.5338, 0.2755], ["Ca", 0.9067, 0.9318, 0.0104], ["Ca", 0.8076, 0.6022, 0.2191], ["O", 0.4166, 0.1177, 0.3482], ["O", 0.9279, 0.5299, 0.0707], ["O", 0.0488, 0.4519, 0.4223], ["O", 0.9693, 0.9335, 0.4343], ["O", 0.0033, 0.777, 0.9162], ["B", 0.2213, 0.9248, 0.6381], ["O", 0.7096, 0.5981, 0.8184], ["Ca", 0.3406, 0.2839, 0.3944], ["Ca", 0.6539, 0.1271, 0.0684], ["O", 0.1245, 0.5143, 0.7768], ["Ca", 0.4338, 0.2901, 0.6682], ["Ca", 0.887, 0.2476, 0.938], ["O", 0.9438, 0.192, 0.3885], ["O", 0.4476, 0.5927, 0.1082], ["Ca", 0.1598, 0.2609, 0.072], ["O", 0.6456, 0.5685, 0.0765], ["O", 0.9002, 0.0737, 0.6256], ["O", 0.4723, 0.1208, 0.5933], ["Ca", 0.6674, 0.5357, 0.438], ["Ca", 0.1704, 0.9907, 0.0923], ["O", 0.5272, 0.0168, 0.1652], ["Ca", 0.6034, 0.0883, 0.3344], ["O", 0.2416, 0.9139, 0.3811], ["O", 0.4224, 0.6659, 0.8731], ["Ca", 0.7142, 0.7244, 0.9692], ["Ca", 0.6674, 0.4493, 0.9237], ["Ca", 0.6677, 0.4154, 0.676], ["Ca", 0.3795, 0.4289, 0.1327], ["O", 0.1964, 0.7812, 0.8885], ["Ca", 0.4003, 0.5283, 0.5001], ["O", 0.0397, 0.8841, 0.1745], ["Ca", 0.0518, 0.1653, 0.567], ["O", 0.2662, 0.3243, 0.228], ["Ca", 0.7797, 0.7399, 0.7167], ["B", 0.9186, 0.4218, 0.1045], ["Ca", 0.4115, 0.2764, 0.9239], ["O", 0.759, 0.6927, 0.3877], ["B", 0.6987, 0.9503, 0.8838], ["O", 0.3361, 0.918, 0.6217], ["O", 0.3194, 0.3798, 0.5544], ["O", 0.8238, 0.3618, 0.0768], ["O", 0.5047, 0.4775, 0.3282], ["O", 0.702, 0.1974, 0.2367], ["O", 0.1887, 0.1786, 0.4376], ["O", 0.6532, 0.9399, 0.9881], ["Ca", 0.3986, 0.9287, 0.2836], ["O", 0.5587, 0.7478, 0.087], ["Ca", 0.1597, 0.3238, 0.7939], ["Ca", 0.7605, 0.1499, 0.7099], ["Ca", 0.1077, 0.4959, 0.9763], ["Ca", 0.5229, 0.9627, 0.701], ["O", 0.3118, 0.2193, 0.7807], ["O", 0.5611, 0.5257, 0.5828], ["B", 0.55, 0.6344, 0.0875], ["Ca", 0.892, 0.8338, 0.3017], ["O", 0.0943, 0.9519, 0.9252], ["Ca", 0.3991, 0.1645, 0.1674], ["O", 0.1704, 0.6193, 0.1118], ["Ca", 0.8322, 0.0586, 0.4511], ["O", 0.4777, 0.7955, 0.3864], ["O", 0.7785, 0.8702, 0.8559], ["O", 0.8392, 0.1037, 0.0376], ["Ca", 0.6645, 0.8765, 0.1736], ["Ca", 0.438, 0.6475, 0.285], ["O", 0.8185, 0.7785, 0.1185], ["Ca", 0.1486, 0.4496, 0.5747], ["O", 0.6221, 0.246, 0.6048], ["O", 0.7796, 0.4513, 0.317], ["Ca", 0.0851, 0.6917, 0.7482], ["O", 0.293, 0.1249, 0.0185], ["O", 0.4085, 0.9422, 0.8442], ["Ca", 0.312, 0.7712, 0.4973], ["O", 0.0053, 0.3737, 0.166], ["Ca", 0.3107, 0.7013, 0.0253], ["Ca", 0.9928, 0.908, 0.6098], ["Ca", 0.8851, 0.3655, 0.4424], ["O", 0.9429, 0.7217, 0.6307], ["Ca", 0.9993, 0.7073, 0.0965], ["Ca", 0.3478, 0.5173, 0.8093], ["B", 0.0987, 0.8391, 0.9111], ["O", 0.168, 0.827, 0.6495], ["O", 0.6139, 0.8019, 0.6481], ["O", 0.281, 0.4091, 0.9654], ["Ca", 0.6473, 0.3734, 0.2128], ["O", 0.6522, 0.065, 0.5298], ["O", 0.3104, 0.8569, 0.1347], ["O", 0.8187, 0.4805, 0.5741], ["O", 0.5098, 0.3988, 0.8117], ["Ca", 0.8867, 0.1996, 0.1959]]}, "run_times": ["r²SCAN and HSE06 on the channel's crystal in our DFT code (4 atoms): 11 s on 16 vCPUs (Intel Xeon).", "melt and quench of the insulator on the channel with PET-MAD, 10 runs (298 atoms): 792 to 4,414 s each on 16 vCPUs (AMD EPYC, Intel Xeon).", "r²SCAN relaxation of the stack in our DFT code, 10 runs (388 atoms): 609 to 1,426 s each on 16 vCPUs (AMD EPYC, Intel Xeon).", "melt, quench and vibrations of the glass with PET-MAD, on its energy's gradient, 6 runs (115 atoms): 1,707 to 3,964 s each on 4 vCPUs (AMD EPYC, Intel Xeon).", "r²SCAN relaxation of the glass in our DFT code, 6 runs (115 atoms): 150 to 309 s each on 16 vCPUs (AMD EPYC).", "levels of the glass in our DFT code, once with HSE06 and twice with dielectric-dependent PBE0, 6 runs (115 atoms): 280 to 921 s each on 16 vCPUs (AMD EPYC, Intel Xeon)."]}